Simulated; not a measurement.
{"series": "H in the N vacancy → the vacancy + H on a nearby anion, in a cell of charge +2, at the vacancy that N274 leaves in a stack of Si₃N₄ on the polar faces of Al₀.₂₅Ga₀.₇₅N, and in stacks of the same bonding, by the channel's share of Al", "what_changes": "the channel's share of Al", "about": "These values are gathered from the members' own records, and the series may have further members that aren't given here. A pair of members is compared in the methods that have both. The methods disagree on it if two put it in opposite orders, each by more than any stated margin, and it's otherwise too close to tell if one is within that margin. Signs are counted likewise. A percentage is null where the mean size is within the margin. Agreement between methods doesn't show that they're right.", "quantities": [{"quantity": "the barrier from the start, in eV", "methods_and_checks": ["Plane-wave PAW DFT, with waves that fade out about a cutoff of 510 eV and end at 561, the one k-point (¼, ¼, ¼) and 0.01 eV of Gaussian smearing. A learned potential proposed each route, and r²SCAN and HSE06 each relaxed its ends and its elastic band, unless a member's note says otherwise. The other hybrids are single points on HSE06's path, and the other functionals on r²SCAN's. Each member has its own lowest route, so the partner atoms can differ, as well as what the series changes. A route has a start and an end. Each is this route's own local minimum, with the reactants or the products side by side, and their lowest form can lie well under it. Against 10 measured activation energies of H₂'s reaction with dangling bonds and of the H's loss, with zero-point terms, HSE06 was 0.35 eV off on average (16% of their size). That missed our marks, but beat predicting no change between like cases. The others' mean misses were: HISS 0.36 eV (17%), r²SCAN 0.39 eV (18%). At the Si and Ge of a channel, its barriers counted from H₂ in the gas were on average 0.33 eV too low (21%), and its energies to free an H atom 0.48 eV too high (18%). Some of the measured barriers count from H₂ dissolved in the oxide, which could move that first error by 0.1 eV (6%) either way. Those are all in Si, SiGe, SiC or SiO₂, and no other material's, passivant's or step's energy was checked."], "members": [{"member": "0%: a vacancy of N, with GaN", "HSE06": 1.08, "HISS": 1.38, "r²SCAN": 1.03}, {"member": "25%: a vacancy of N, with Al₀.₂₅Ga₀.₇₅N", "HSE06": 1.19, "HISS": 1.49, "r²SCAN": 1.14}], "agreement": {"margin": 0.05, "all methods": {"on_each_member's_sign": {"agree": 2, "disagree": 0}, "on_each_pair's_order": {"agree": 1, "disagree": 0}}, "HISS against HSE06": {"on_each_member's_sign": {"agree": 2, "disagree": 0}, "on_each_pair's_order": {"agree": 1, "disagree": 0}, "mean_difference": 0.3, "mean_absolute_difference_as_percent_of_the_mean_size": 26.4, "mean_absolute_difference_in_changes_between_members_as_percent_of_their_mean_size": 0.0}, "r²SCAN against HSE06": {"on_each_member's_sign": {"agree": 2, "disagree": 0}, "on_each_pair's_order": {"agree": 1, "disagree": 0}, "mean_difference": -0.05, "mean_absolute_difference_as_percent_of_the_mean_size": 4.4, "mean_absolute_difference_in_changes_between_members_as_percent_of_their_mean_size": 0.0}}}, {"quantity": "the reverse barrier, in eV", "methods_and_checks": ["Plane-wave PAW DFT, with waves that fade out about a cutoff of 510 eV and end at 561, the one k-point (¼, ¼, ¼) and 0.01 eV of Gaussian smearing. A learned potential proposed each route, and r²SCAN and HSE06 each relaxed its ends and its elastic band, unless a member's note says otherwise. The other hybrids are single points on HSE06's path, and the other functionals on r²SCAN's. Each member has its own lowest route, so the partner atoms can differ, as well as what the series changes. A route has a start and an end. Each is this route's own local minimum, with the reactants or the products side by side, and their lowest form can lie well under it. Against 10 measured activation energies of H₂'s reaction with dangling bonds and of the H's loss, with zero-point terms, HSE06 was 0.35 eV off on average (16% of their size). That missed our marks, but beat predicting no change between like cases. The others' mean misses were: HISS 0.36 eV (17%), r²SCAN 0.39 eV (18%). At the Si and Ge of a channel, its barriers counted from H₂ in the gas were on average 0.33 eV too low (21%), and its energies to free an H atom 0.48 eV too high (18%). Some of the measured barriers count from H₂ dissolved in the oxide, which could move that first error by 0.1 eV (6%) either way. Those are all in Si, SiGe, SiC or SiO₂, and no other material's, passivant's or step's energy was checked."], "members": [{"member": "0%: a vacancy of N, with GaN", "HSE06": 2.59, "HISS": 2.88, "r²SCAN": 2.4}, {"member": "25%: a vacancy of N, with Al₀.₂₅Ga₀.₇₅N", "HSE06": 2.58, "HISS": 2.85, "r²SCAN": 2.4}], "agreement": {"margin": 0.05, "all methods": {"on_each_member's_sign": {"agree": 2, "disagree": 0}, "on_each_pair's_order": {"agree": 0, "disagree": 0, "too_close_to_tell": 1}}, "HISS against HSE06": {"on_each_member's_sign": {"agree": 2, "disagree": 0}, "on_each_pair's_order": {"agree": 0, "disagree": 0, "too_close_to_tell": 1}, "mean_difference": 0.28, "mean_absolute_difference_as_percent_of_the_mean_size": 10.8, "mean_absolute_difference_in_changes_between_members_as_percent_of_their_mean_size": null}, "r²SCAN against HSE06": {"on_each_member's_sign": {"agree": 2, "disagree": 0}, "on_each_pair's_order": {"agree": 0, "disagree": 0, "too_close_to_tell": 1}, "mean_difference": -0.185, "mean_absolute_difference_as_percent_of_the_mean_size": 7.2, "mean_absolute_difference_in_changes_between_members_as_percent_of_their_mean_size": null}}}, {"quantity": "the reaction energy, in eV", "methods_and_checks": ["Plane-wave PAW DFT, with waves that fade out about a cutoff of 510 eV and end at 561, the one k-point (¼, ¼, ¼) and 0.01 eV of Gaussian smearing. A learned potential proposed each route, and r²SCAN and HSE06 each relaxed its ends and its elastic band, unless a member's note says otherwise. The other hybrids are single points on HSE06's path, and the other functionals on r²SCAN's. Each member has its own lowest route, so the partner atoms can differ, as well as what the series changes. A route has a start and an end. Each is this route's own local minimum, with the reactants or the products side by side, and their lowest form can lie well under it. Against 10 measured activation energies of H₂'s reaction with dangling bonds and of the H's loss, with zero-point terms, HSE06 was 0.35 eV off on average (16% of their size). That missed our marks, but beat predicting no change between like cases. The others' mean misses were: HISS 0.36 eV (17%), r²SCAN 0.39 eV (18%). At the Si and Ge of a channel, its barriers counted from H₂ in the gas were on average 0.33 eV too low (21%), and its energies to free an H atom 0.48 eV too high (18%). Some of the measured barriers count from H₂ dissolved in the oxide, which could move that first error by 0.1 eV (6%) either way. Those are all in Si, SiGe, SiC or SiO₂, and no other material's, passivant's or step's energy was checked."], "members": [{"member": "0%: a vacancy of N, with GaN", "HSE06": -1.52, "HISS": -1.5, "r²SCAN": -1.38}, {"member": "25%: a vacancy of N, with Al₀.₂₅Ga₀.₇₅N", "HSE06": -1.39, "HISS": -1.36, "r²SCAN": -1.26}], "agreement": {"margin": 0.05, "all methods": {"on_each_member's_sign": {"agree": 2, "disagree": 0}, "on_each_pair's_order": {"agree": 1, "disagree": 0}}, "HISS against HSE06": {"on_each_member's_sign": {"agree": 2, "disagree": 0}, "on_each_pair's_order": {"agree": 1, "disagree": 0}, "mean_difference": 0.025, "mean_absolute_difference_as_percent_of_the_mean_size": 1.7, "mean_absolute_difference_in_changes_between_members_as_percent_of_their_mean_size": 7.7}, "r²SCAN against HSE06": {"on_each_member's_sign": {"agree": 2, "disagree": 0}, "on_each_pair's_order": {"agree": 1, "disagree": 0}, "mean_difference": 0.135, "mean_absolute_difference_as_percent_of_the_mean_size": 9.3, "mean_absolute_difference_in_changes_between_members_as_percent_of_their_mean_size": 7.7}}}]}